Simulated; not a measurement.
{"material": "amorphous Ni₅₀W₂₄Ir₁₄B₁₂", "nominal_atomic_percent": {"B": 12.0, "Ir": 14.0, "Ni": 50.0, "W": 24.0}, "how_its_cells_were_made": "The learned potential PET-MAD-S 1.6 cooled 6 melts of about 100 atoms (starting temperature 4400 to 4500 K) at 120 K/ps, with its pressure corrected to DFT's, to 45% of their starting temperature, and then to 300 K in a few ps. VASP, in r²SCAN at one k-point, without spin, then relaxed each glass's atoms and volume at 0 K. So fast a quench leaves more disorder than a real glass has, and the composition may really crystallise or unmix.", "cell": "Number 3 of 6. One cell's values scatter about the glass's.", "atoms_in_the_cell": {"B": 12, "Ir": 14, "Ni": 50, "W": 24}, "structure": {"method": "A learned potential's quench, relaxed in r²SCAN by VASP.", "cubic_cell_side_angstrom": 10.636, "positions_angstrom": {"B": [[0.17, 4.26, 0.48], [9.36, 0.79, 10.19], [8.55, 1.34, 6.63], [3.23, 7.37, 6.38], [7.04, 6.17, 2.72], [1.23, 0.33, 5.54], [6.04, 10.24, 7.79], [0.55, 9.29, 5.76], [0.83, 3.33, 3.86], [10.44, 9.03, 2.73], [2.35, 0.76, 9.3], [4.24, 8.12, 9.54]], "Ir": [[6.65, 5.6, 9.68], [3.55, 2.95, 0.46], [2.76, 7.43, 2.72], [3.34, 0.25, 4.74], [2.65, 7.18, 8.41], [7.43, 6.03, 7.35], [7.62, 3.79, 2.73], [5.09, 6.38, 6.23], [1.0, 7.31, 6.0], [6.53, 1.67, 6.97], [2.24, 0.61, 0.78], [2.94, 2.84, 8.55], [9.33, 8.12, 7.54], [9.58, 4.29, 9.32]], "Ni": [[8.88, 9.39, 10.31], [9.74, 2.27, 3.04], [9.0, 2.53, 0.63], [5.34, 10.45, 3.18], [2.7, 9.48, 9.62], [4.61, 8.67, 7.59], [4.27, 4.14, 5.3], [1.2, 1.04, 7.65], [0.94, 4.64, 5.45], [9.8, 7.7, 1.28], [5.22, 7.45, 0.44], [5.25, 1.95, 9.14], [2.88, 3.38, 3.56], [8.92, 6.86, 9.63], [0.83, 6.08, 1.08], [7.45, 3.13, 8.98], [9.47, 1.76, 8.41], [3.58, 1.42, 2.66], [8.65, 3.53, 6.85], [7.23, 6.54, 4.83], [1.65, 4.91, 9.75], [2.87, 6.05, 4.88], [1.45, 5.19, 3.23], [8.02, 10.38, 8.01], [1.24, 8.95, 1.26], [2.59, 9.29, 6.37], [9.36, 4.11, 4.54], [1.29, 1.33, 3.63], [0.65, 3.51, 7.6], [6.52, 9.57, 0.95], [0.42, 7.25, 3.45], [5.87, 5.34, 1.4], [5.15, 3.39, 2.74], [8.01, 2.05, 4.76], [2.8, 7.24, 0.24], [7.49, 7.37, 1.04], [5.49, 10.22, 5.8], [8.89, 6.31, 3.18], [0.42, 10.43, 9.78], [7.5, 10.35, 4.55], [9.87, 10.48, 6.51], [10.17, 4.45, 2.35], [5.09, 10.05, 9.6], [0.24, 5.96, 7.99], [7.34, 0.85, 10.13], [0.88, 9.25, 7.86], [8.55, 9.49, 2.26], [9.84, 0.11, 4.01], [1.25, 2.9, 1.72], [1.38, 9.42, 3.96]], "W": [[0.5, 7.81, 9.79], [4.19, 5.23, 9.74], [4.99, 5.87, 3.62], [2.75, 4.98, 7.18], [10.43, 0.46, 1.53], [3.89, 9.31, 1.44], [5.17, 0.99, 0.9], [4.23, 8.39, 4.5], [6.6, 8.35, 3.27], [5.31, 1.91, 4.72], [9.19, 8.43, 4.73], [3.86, 0.63, 7.44], [7.43, 1.17, 2.38], [5.52, 4.09, 7.65], [6.88, 8.32, 9.19], [6.76, 4.18, 5.27], [9.46, 6.01, 5.86], [6.4, 3.14, 0.49], [10.46, 2.18, 5.65], [3.25, 5.13, 1.62], [8.56, 5.23, 0.81], [0.73, 2.4, 9.93], [2.46, 2.45, 5.88], [6.95, 8.41, 6.43]]}}, "density": {"method": "The volume that VASP's r²SCAN gave after the learned potential's quench.", "known_error": "Against 31 measured amorphous metals it was 3% high on average, and its root-mean-square error in a change was 9%.", "g_per_cm3": 14.0}, "resistivity": {"method": "Calculated by the Kubo–Greenwood formula, in r²SCAN without spin, by our plane-wave PAW DFT code, at 500 eV on a shifted 3×3×3 mesh. The formula's delta function is broadened to a half-width of 0.1 eV at 1/e of its height. The conductivity is averaged over the axes. The structure is VASP's relaxed one, with no thermal motion, so the temperature enters only by the Fermi function. Spin–orbit coupling, localisation beyond the cell, and a real sample's impurities, voids and surfaces are left out.", "known_error": "It narrowly missed our bar on 93 measured amorphous metals with under 40% of Mn, Fe and Co. It was about 10% low on average, and the root-mean-square error of the logarithm was 26% (32% among films), against 53% for one constant. By a split made afterwards, the 71 that are based on transition metals give 21% against 28%, with 83% of clearly different pairs in the right order, where our bar is 85%. All ten that measure over 300 µΩ cm came out at 0.4 to 0.7 of that. Only one of the 93 held nitrogen, and none was a boride or phosphide of an early transition metal.", "cautions": ["Some of these results are doubtful; see the notes after them."], "at_300_k_microohm_cm": 166.0, "at_other_broadenings_microohm_cm": {"0.05 eV": 164.0, "0.2 eV": 158.0, "0.4 eV": 148.0}, "notes_on_the_results": {"cautions": ["In this cell, the program found no broadening at which the conductivity is level at 300 K.", "Among the checked alloys that were calculated at 100 to 200 µΩ cm, one constant did as well as this method (22%), so a small difference from another such alloy may not be real."]}}, "density_of_states": {"method": "Our sums over the same levels, in r²SCAN without spin, by our plane-wave PAW DFT code, each broadened by exp(−x²/s²) with s = 0.15 eV, and counting both spins.", "known_error": "It wasn't checked against measurements. A measured Sommerfeld coefficient is larger than the bare one, by the electrons' coupling to vibrations and spins.", "at_the_fermi_level_per_ev_and_atom": 0.72}, "run_times": ["r²SCAN ground state and Kubo–Greenwood sums in our DFT code (100 atoms): 215 s on 16 vCPUs (AMD EPYC)."]}